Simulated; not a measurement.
{"material": "amorphous Si₇₁Al₁₉La₁₀ oxynitride with 36% N", "family": "silicate glasses and oxynitrides", "design": {"base": "Si", "second": "Al", "second_percent": 19, "third": "La", "third_percent": 10, "fourth": null, "fourth_percent": 0, "nitrogen": 36}, "nominal_atomic_percent": {"Al": 7.39, "La": 3.89, "N": 22.0, "O": 39.12, "Si": 27.6}, "method": "One cell of this glass, which learned potentials quenched from the melt and DFT then relaxed. One cell's values scatter about the glass's. Springs kept the hot anions from pairing. So fast a quench leaves more disorder than a real glass has, and the composition may really crystallise or unmix. VASP then calculated the cells in r²SCAN+rVV10 at one k-point, without spin. A cell counts as relaxed if no force is over 0.15 eV/Å. A learned potential proposes how the ions follow a strain or a field, and directions in which it slides are pinned. That can leave one cell's modulus a fifth too high. The moduli are Voigt's averages, an upper bound. Neighbours are counted within 1.32 times the cation's usual distance to its three nearest anions, and their means are over the cations. The mean bond length averages each kind of bond's median. The formation energy is from the elements' crystals and molecules, whose runs had their own cutoff and k-meshes, with no correction. ε∞ and the Born charges are plain r²SCAN's. The spectrum is VASP's r²SCAN+U, with a U of 3 eV on La's 4f shell, in Dudarev's form. It is of independent electrons on a 2×2×2 mesh, with the empty bands raised by HSE06's shift from r²SCAN+U's levels. Tauc's line is fitted where α is 30,000 to 200,000 per cm, and no gap is given where it ends well below the cells' lowest transitions. The index is at 633 nm, from ε∞ in a finite field, with that spectrum's dispersion.", "check_against_measurements": {"summary": "Against measurements on dense films and bulk glasses of oxides and oxynitrides, this method's mean error, and its root-mean-square error in a change, were: density 1% low and 5% (45 cases); Young's modulus 18% low and 21% (29 cases); index 1% high and 3% (34 cases); dielectric constant κ 3% low and 37% (76 cases); Tauc gap 13% low and 23% (31 cases, and 1 with no value). Over amorphous materials of all sorts, they were 1% high and 2% for 50 bond lengths, and 1% high and 13% for 53 coordination numbers. No formation energy or thermal conductivity was compared. Those cases had no U on La, so the Tauc gap and the index with it haven't been compared with measurements.", "properties": {"density": {"bar": "met", "least_change_taken_as_resolved": "12%"}, "Young's modulus": {"bar": "missed, with an error in a change of 21% (23% among films), against a bar of 11% and 64% for predicting no change", "least_change_taken_as_resolved": "26%"}, "refractive index": {"bar": "missed, with an error in a change of 4.1% among films, against a bar of 3.5% and 19% for predicting no change", "least_change_taken_as_resolved": "7%"}, "dielectric constant κ": {"bar": "missed, with an error in a change of 37% (45% among films), against a bar of 15% and 90% for predicting no change", "least_change_taken_as_resolved": "45%"}, "Tauc gap": {"bar": "missed, with an error in a change of 23%, against a bar of 9% and 39% for predicting no change", "least_change_taken_as_resolved": "26%"}, "mean bond length": {"bar": "missed, with an error in a change of 2.7% among films, against a bar of 2% and 22% for predicting no change", "least_change_taken_as_resolved": "4%"}, "mean coordination number": {"bar": "missed, with an error in a change of 13% (15% among films), against a bar of 10% and 69% for predicting no change", "least_change_taken_as_resolved": "17%"}}}, "atoms_in_the_cell": {"Al": 7, "La": 4, "N": 21, "O": 39, "Si": 27}, "density_g_per_cm3": 3.218, "youngs_modulus_gpa": 119.685, "mean_coordination": 4.263, "mean_bond_length_angstrom": 1.843, "formation_energy_ev_per_atom": -2.341, "static_dielectric_constant": 8.691, "refractive_index": 1.778, "tauc_gap_ev": 4.841, "bulk_modulus_gpa": 86.053, "shear_modulus_gpa": 47.187, "electronic_dielectric_constant": 3.095, "hse06_gap_between_levels_at_gamma_ev": 4.369, "failures": [], "structure_from_the_learned_potential": {"cubic_cell_side_angstrom": 10.784, "positions_angstrom": {"Al": [[4.158, 0.191, 10.238], [2.559, 10.114, 7.571], [3.417, 2.668, 4.795], [4.654, 4.492, 1.02], [6.748, 1.66, 9.359], [9.924, 6.205, 6.362], [2.918, 4.73, 10.05]], "La": [[6.074, 9.248, 7.222], [10.233, 5.675, 0.361], [7.965, 0.733, 4.388], [2.664, 6.269, 5.254]], "N": [[10.356, 4.961, 2.63], [3.28, 9.698, 9.201], [5.499, 9.968, 0.218], [7.39, 2.32, 0.234], [3.391, 5.796, 8.612], [3.23, 0.758, 1.117], [1.054, 0.34, 8.058], [3.78, 6.865, 3.208], [4.249, 2.636, 6.532], [6.52, 5.95, 8.147], [1.78, 9.952, 3.248], [8.86, 0.549, 2.009], [2.086, 3.892, 4.853], [7.357, 10.665, 9.157], [3.248, 5.619, 0.79], [7.946, 5.359, 10.575], [7.304, 3.267, 8.665], [9.767, 1.014, 10.025], [8.998, 6.725, 4.689], [5.778, 4.954, 2.361], [1.133, 7.699, 9.243]], "O": [[1.343, 7.256, 1.998], [1.201, 5.002, 9.573], [9.767, 9.494, 8.974], [7.552, 8.996, 5.586], [3.428, 3.241, 0.165], [4.658, 5.3, 6.354], [3.38, 1.226, 3.864], [8.124, 9.077, 0.59], [9.198, 7.088, 9.38], [6.784, 8.051, 9.517], [1.072, 10.017, 10.635], [7.943, 4.362, 3.805], [4.996, 1.271, 8.942], [0.174, 10.765, 5.427], [0.529, 8.214, 4.332], [4.014, 10.759, 6.85], [4.484, 7.647, 7.053], [4.417, 9.78, 2.702], [6.724, 2.196, 3.304], [10.565, 2.55, 3.866], [10.271, 4.689, 5.254], [10.055, 7.828, 7.039], [9.242, 0.66, 7.28], [2.126, 9.144, 6.136], [0.239, 2.41, 6.404], [5.055, 3.703, 4.406], [1.008, 6.003, 7.036], [6.368, 0.837, 6.596], [6.869, 3.936, 6.195], [1.509, 2.911, 1.928], [1.473, 1.878, 10.237], [8.113, 9.122, 3.25], [5.667, 7.639, 1.564], [9.853, 2.926, 1.141], [5.552, 4.251, 10.378], [3.194, 8.362, 0.745], [10.266, 8.853, 1.877], [6.439, 7.132, 4.006], [8.93, 5.196, 7.414]], "Si": [[8.991, 0.101, 8.818], [8.898, 1.645, 0.689], [2.15, 8.898, 10.11], [9.314, 5.246, 3.933], [1.221, 9.618, 4.905], [4.778, 8.973, 1.347], [2.918, 6.866, 1.763], [8.861, 9.684, 1.889], [1.705, 6.181, 8.491], [10.27, 8.052, 8.584], [7.131, 3.886, 10.291], [5.442, 6.591, 2.847], [0.8, 8.606, 2.745], [0.035, 0.865, 6.825], [7.566, 6.571, 9.442], [4.917, 1.262, 7.186], [3.184, 0.105, 2.724], [4.817, 6.226, 7.742], [0.531, 3.38, 5.132], [0.64, 0.582, 9.744], [6.959, 9.476, 10.343], [7.491, 4.533, 7.594], [2.363, 2.159, 0.77], [6.484, 3.784, 3.378], [5.281, 3.844, 6.028], [7.837, 7.914, 4.409], [10.779, 3.321, 2.429]]}}, "structure_relaxed_by_dft": {"cubic_cell_side_angstrom": 10.77, "positions_angstrom": {"Al": [[4.149, 0.191, 10.231], [2.559, 10.093, 7.565], [3.415, 2.68, 4.789], [4.638, 4.476, 1.011], [6.736, 1.662, 9.356], [9.915, 6.195, 6.348], [2.919, 4.708, 10.02]], "La": [[6.043, 9.254, 7.229], [10.229, 5.67, 0.347], [7.927, 0.716, 4.385], [2.652, 6.291, 5.245]], "N": [[10.339, 4.967, 2.618], [3.279, 9.681, 9.195], [5.49, 9.957, 0.227], [7.38, 2.325, 0.246], [3.384, 5.784, 8.587], [3.232, 0.751, 1.13], [1.052, 0.337, 8.053], [3.77, 6.853, 3.196], [4.239, 2.657, 6.532], [6.513, 5.939, 8.134], [1.784, 9.927, 3.249], [8.847, 0.542, 2.017], [2.095, 3.911, 4.855], [7.341, 10.657, 9.148], [3.235, 5.607, 0.772], [7.95, 5.359, 10.56], [7.303, 3.26, 8.661], [9.747, 1.009, 10.018], [8.988, 6.717, 4.688], [5.771, 4.941, 2.346], [1.127, 7.68, 9.236]], "O": [[1.34, 7.245, 1.969], [1.199, 4.976, 9.543], [9.754, 9.487, 8.95], [7.514, 8.976, 5.589], [3.442, 3.225, 0.161], [4.661, 5.316, 6.325], [3.371, 1.224, 3.878], [8.11, 9.058, 0.591], [9.18, 7.087, 9.362], [6.77, 8.045, 9.498], [1.062, 9.997, 10.629], [7.928, 4.352, 3.8], [4.984, 1.272, 8.933], [0.187, 10.746, 5.424], [0.55, 8.174, 4.33], [3.992, 10.766, 6.834], [4.471, 7.65, 7.051], [4.416, 9.761, 2.719], [6.702, 2.185, 3.298], [10.568, 2.557, 3.862], [10.261, 4.688, 5.245], [10.046, 7.821, 7.02], [9.231, 0.672, 7.265], [2.131, 9.11, 6.137], [0.244, 2.415, 6.398], [5.044, 3.696, 4.393], [0.998, 5.991, 7.019], [6.355, 0.85, 6.593], [6.866, 3.935, 6.18], [1.523, 2.932, 1.922], [1.475, 1.865, 10.236], [8.096, 9.087, 3.246], [5.663, 7.62, 1.562], [9.855, 2.909, 1.148], [5.547, 4.284, 10.354], [3.197, 8.358, 0.753], [10.248, 8.828, 1.883], [6.423, 7.109, 4.008], [8.925, 5.193, 7.413]], "Si": [[8.972, 0.106, 8.803], [8.885, 1.642, 0.698], [2.143, 8.881, 10.098], [9.295, 5.241, 3.927], [1.229, 9.591, 4.904], [4.78, 8.961, 1.357], [2.918, 6.852, 1.746], [8.848, 9.662, 1.893], [1.704, 6.163, 8.472], [10.259, 8.044, 8.568], [7.123, 3.89, 10.286], [5.431, 6.57, 2.843], [0.805, 8.585, 2.738], [0.042, 0.868, 6.818], [7.555, 6.565, 9.424], [4.897, 1.281, 7.177], [3.182, 0.103, 2.732], [4.812, 6.22, 7.729], [0.544, 3.387, 5.129], [0.635, 0.578, 9.734], [6.946, 9.468, 10.332], [7.488, 4.52, 7.585], [2.373, 2.154, 0.775], [6.469, 3.775, 3.366], [5.277, 3.853, 6.014], [7.817, 7.895, 4.41], [0.007, 3.331, 2.425]]}}, "run_times": ["melt and quench on the learned potential PET-MAD-S 1.6 (with VASP's single points, to correct its pressure), 6 runs (98 to 103 atoms): 6,303 to 10,923 s each on 4 vCPUs (AMD EPYC).", "r²SCAN+rVV10 relaxation in VASP, 6 runs (98 to 103 atoms): 211 to 683 s each on 16 vCPUs (AMD EPYC, Intel Xeon).", "r²SCAN response to a field in VASP, 4 runs (98 to 103 atoms): 906 to 1,676 s each on 16 vCPUs (AMD EPYC, Intel Xeon).", "r²SCAN+rVV10 force constants in VASP, 4 runs (98 to 103 atoms): 404 to 1,008 s each on 16 vCPUs (AMD EPYC, Intel Xeon).", "r²SCAN+rVV10 elastic constants in VASP, 6 runs (98 to 103 atoms): 736 to 1,356 s each on 16 vCPUs (AMD EPYC, Intel Xeon).", "HSE06 levels in VASP, 4 runs (98 to 103 atoms): 145 to 306 s each on 16 vCPUs (AMD EPYC).", "r²SCAN+U levels in VASP, 4 runs (98 to 103 atoms): 135 to 220 s each on 4 vCPUs (AMD EPYC, Intel Xeon).", "r²SCAN+U optical spectrum in VASP, 4 runs (98 to 103 atoms): 375 to 1,062 s each on 16 vCPUs (AMD EPYC)."]}